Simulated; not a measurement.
{"series": "Permittivity and gap: perovskite BaTiO₃ with 1 M for Ba and 1 Hf for Ti in 8 formula units, with its cations in a quasi-random order, stress-free", "what_changes": "M", "about": "These values are gathered from the members' own records, and the series may have further members that aren't given here. A pair of members is compared in the methods that have both. The methods disagree on it if two put it in opposite orders, each by more than any stated margin, and it's otherwise too close to tell if one is within that margin. Signs are counted likewise. A percentage is null where the mean size is within the margin. Agreement between methods doesn't show that they're right.", "quantities": [{"quantity": "1000 over the mean static permittivity", "methods_and_checks": ["DFT in VASP at 0 K, in small ordered cells, from structures that the learned potential PET-MAD proposed. Each functional has its own relaxations. A ferroelectric cell's permittivity is that of one frozen domain. So a dopant or strain that makes it more polar can lower it here, and yet raise it at room temperature, by bringing the Curie point nearer. No such permittivity has a check against measurements. Of the checks against measurements that bear on such cells, r²SCAN+rVV10 passed 2 and missed 3, as the members' records say. It missed the check of changes with doping and alloying. A doped cell is one arrangement in one shape of cell, either of which can decide the sign of a change."], "members": [{"member": "Ca", "note": "By formal charges, its ions' shifts give a polarisation in µC/cm² of 22.9 in r²SCAN+rVV10, 23.7 in PBEsol and 21 in the LDA. Its own record lists a doubt.", "r²SCAN+rVV10": 20.0, "PBEsol": 17.0, "LDA": 13.1}, {"member": "Sr", "note": "By formal charges, its ions' shifts give a polarisation in µC/cm² of 20.4 in r²SCAN+rVV10, 20.9 in PBEsol and 17.5 in the LDA. Its own record lists a doubt.", "r²SCAN+rVV10": 22.9, "PBEsol": 20.7, "LDA": 16.0}], "agreement": {"margin": 0.4, "all methods": {"on_each_member's_sign": {"agree": 2, "disagree": 0}, "on_each_pair's_order": {"agree": 1, "disagree": 0}}, "PBEsol against r²SCAN+rVV10": {"on_each_member's_sign": {"agree": 2, "disagree": 0}, "on_each_pair's_order": {"agree": 1, "disagree": 0}, "mean_difference": -2.6, "mean_absolute_difference_as_percent_of_the_mean_size": 12.1, "mean_absolute_difference_in_changes_between_members_as_percent_of_their_mean_size": 27.6}, "LDA against r²SCAN+rVV10": {"on_each_member's_sign": {"agree": 2, "disagree": 0}, "on_each_pair's_order": {"agree": 1, "disagree": 0}, "mean_difference": -6.9, "mean_absolute_difference_as_percent_of_the_mean_size": 32.2, "mean_absolute_difference_in_changes_between_members_as_percent_of_their_mean_size": 0.0}}}, {"quantity": "the permittivity between fields of ±1 MV/cm along the most polarisable axis", "methods_and_checks": ["DFT in VASP at 0 K, in small ordered cells, from structures that the learned potential PET-MAD proposed. Each functional has its own relaxations. Of the checks against measurements that bear on such cells, r²SCAN+rVV10 passed none and missed 1, as the members' records say. A doped cell is one arrangement in one shape of cell, either of which can decide the sign of a change."], "members": [{"member": "Ca", "note": "Its own record lists a doubt.", "r²SCAN+rVV10": 52.9, "PBEsol": 62.1, "LDA": 107.0}, {"member": "Sr", "note": "The field switches it in the LDA. Its own record lists a doubt.", "r²SCAN+rVV10": 45.9, "PBEsol": 51.6, "LDA": 234.0}], "agreement": {"margin": 1.6, "all methods": {"on_each_member's_sign": {"agree": 2, "disagree": 0}, "on_each_pair's_order": {"agree": 0, "disagree": 1}}, "PBEsol against r²SCAN+rVV10": {"on_each_member's_sign": {"agree": 2, "disagree": 0}, "on_each_pair's_order": {"agree": 1, "disagree": 0}, "mean_difference": 7.45, "mean_absolute_difference_as_percent_of_the_mean_size": 15.1, "mean_absolute_difference_in_changes_between_members_as_percent_of_their_mean_size": 50.0}, "LDA against r²SCAN+rVV10": {"on_each_member's_sign": {"agree": 2, "disagree": 0}, "on_each_pair's_order": {"agree": 0, "disagree": 1}, "mean_difference": 121.0, "mean_absolute_difference_as_percent_of_the_mean_size": 245.1, "mean_absolute_difference_in_changes_between_members_as_percent_of_their_mean_size": 1914.3}}}, {"quantity": "the gap, in eV", "methods_and_checks": ["DFT in VASP at 0 K, in small ordered cells, from structures that the learned potential PET-MAD proposed. Each functional has its own relaxations, but for the hybrids and any G₀W₀, which are on the r²SCAN+rVV10 structures. Of the checks against measurements that bear on such cells, HSE06 passed 1 and missed none, as the members' records say. A doped cell is one arrangement in one shape of cell, either of which can decide the sign of a change."], "members": [{"member": "Ca", "note": "Its own record lists a doubt.", "r²SCAN+rVV10": 2.83, "PBEsol": 2.43, "LDA": 2.29, "HSE06": 3.97, "dielectric-dependent hybrid": 4.04}, {"member": "Sr", "note": "Its own record lists a doubt.", "r²SCAN+rVV10": 2.83, "PBEsol": 2.42, "LDA": 2.26, "HSE06": 3.96, "dielectric-dependent hybrid": 4.02}], "agreement": {"margin": 0.02, "all methods": {"on_each_member's_sign": {"agree": 2, "disagree": 0}, "on_each_pair's_order": {"agree": 0, "disagree": 0, "too_close_to_tell": 1}}, "PBEsol against r²SCAN+rVV10": {"on_each_member's_sign": {"agree": 2, "disagree": 0}, "on_each_pair's_order": {"agree": 0, "disagree": 0, "too_close_to_tell": 1}, "mean_difference": -0.405, "mean_absolute_difference_as_percent_of_the_mean_size": 14.3, "mean_absolute_difference_in_changes_between_members_as_percent_of_their_mean_size": null}, "LDA against r²SCAN+rVV10": {"on_each_member's_sign": {"agree": 2, "disagree": 0}, "on_each_pair's_order": {"agree": 0, "disagree": 0, "too_close_to_tell": 1}, "mean_difference": -0.555, "mean_absolute_difference_as_percent_of_the_mean_size": 19.6, "mean_absolute_difference_in_changes_between_members_as_percent_of_their_mean_size": null}, "HSE06 against r²SCAN+rVV10": {"on_each_member's_sign": {"agree": 2, "disagree": 0}, "on_each_pair's_order": {"agree": 0, "disagree": 0, "too_close_to_tell": 1}, "mean_difference": 1.14, "mean_absolute_difference_as_percent_of_the_mean_size": 40.1, "mean_absolute_difference_in_changes_between_members_as_percent_of_their_mean_size": null}, "dielectric-dependent hybrid against r²SCAN+rVV10": {"on_each_member's_sign": {"agree": 2, "disagree": 0}, "on_each_pair's_order": {"agree": 0, "disagree": 0, "too_close_to_tell": 1}, "mean_difference": 1.2, "mean_absolute_difference_as_percent_of_the_mean_size": 42.4, "mean_absolute_difference_in_changes_between_members_as_percent_of_their_mean_size": null}}}]}